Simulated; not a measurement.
{"formula": "Sc2Pd4ZnSn", "space_group": "R-3m", "property": "electric field gradients and quadrupole couplings", "method": {"name": "r²SCAN", "program": "our DFT code", "known_error": "In our tests on 74 crystals, 83 quadrupole couplings of various elements lay typically 10% from the measured ones, and within 25% four times in five, though small ones can be far off."}, "notes": ["The gradients are for atoms at rest. Vzz is the tensor's principal value of largest size. A coupling is the size of eQVzz/h, for the isotope's tabulated quadrupole moment Q (Stone, IAEA, INDC(NDS)-0833, 2021). A site's number counts its element's sites in the structure's order.", "Spin–orbit coupling is left out, which can move the gradients at and beside Sn. In our tests it moved some heavy elements' by next to nothing, and Bi's in Bi₂Se₃ by over half."], "caution": "Some of these results are doubtful; see the notes after them.", "structure": {"cell": {"a": 4.535, "c": 22.411}, "sites": [["Sc", "6c", 0, 0, 0.2519], ["Pd", "6c", 0, 0, 0.1207], ["Pd", "6c", 0, 0, 0.3718], ["Zn", "3a", 0, 0, 0], ["Sn", "3b", 0, 0, 0.5]], "relaxed_in": "r²SCAN", "starting_structure": "a calculated one from the Alexandria database"}, "values": {"sites": {"Sc": {"Vzz_1e21_V_per_m2": 0.13, "asymmetry": 0.0, "Vzz_axis": "along c (towards a neighbouring Pd)", "isotope": "45Sc", "quadrupole_coupling_size_MHz": 0.682, "highest_NQR_line_MHz": 0.146}, "Pd1": {"Vzz_1e21_V_per_m2": -0.3, "asymmetry": 0.0, "isotope": "105Pd", "quadrupole_coupling_size_MHz": 4.73, "highest_NQR_line_MHz": 1.42}, "Pd2": {"Vzz_1e21_V_per_m2": null}, "Zn": {"Vzz_1e21_V_per_m2": -0.25, "asymmetry": 0.0, "isotope": "67Zn", "quadrupole_coupling_size_MHz": 0.74, "highest_NQR_line_MHz": 0.222}, "Sn": {"Vzz_1e21_V_per_m2": 0.24, "asymmetry": 0.0}}}, "ground_state": {"method": "r²SCAN", "program": "our DFT code", "energy_above_hull_meV_per_atom": 6, "magnetic_order": "none"}, "notes_on_the_results": {"notes": ["In 10²¹ V/m², Vzz comes out as −0.19 (asymmetry 0.00) at Pd2. That isn't given as a value, since it changes much with the k-points.", "At Sc, a coarser mesh of k-points changes the gradient by 10%.", "The gradient at Pd1 is what is left of large parts that cancel. In our repeats of gradients over 0.3 × 10²¹ V/m² that passed our other checks, our DFT code's and VASP's sizes differed by over a quarter at 3 of 36 sites of Pd and 12 of 55 of Pt.", "At Pd1, Zn and Sn, a coarser mesh of k-points may change the gradient by up to a quarter, or by 0.04 × 10²¹ V/m² where it is small."]}, "run_times": {"this_property": ["Our DFT code, r²SCAN single point with electric field gradients (8 atoms, 2,916 k-points): 18 s on 16 vCPUs (AMD EPYC).", "Our DFT code, r²SCAN single point with electric field gradients (8 atoms, 1,372 k-points): 31 s on 4 vCPUs (AMD EPYC).", "Together these used 6.9 vCPU-minutes."]}}